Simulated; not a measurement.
{"formula": "CdSc2S4", "space_group": "Fd-3m", "property": "the band gap in LAK, TASK, mTASK or HLE17, semilocal stand-ins for a hybrid", "method": {"name": "a meta-GGA made for gaps, starting from the crystal as relaxed in r²SCAN", "program": "VASP 6.6.1", "settings": {"functional": "mTASK"}, "run_in": "mTASK", "in_general": "Each meta-GGA is self-consistent on the ground state's structure and magnetic order, without spin–orbit coupling. Against measured gaps, our mean signed errors for s–p semiconductors and for insulators over 4.5 eV were: TASK +0.1 and −0.5 eV, mTASK +0.4 and +0.5, LAK −0.2 and −2.4, HLE17 −0.3 and −1.7, and r²SCAN −0.6 and −2.5. All were low for oxides with empty d shells, and TASK averaged −0.7 in oxides and fluorides. VASP gives the levels, and our own scripts find the band edges. Any check in GPAW calls Libxc through a wrapper of our own for LAK and HLE17, and makes some of its PAW files afresh."}, "values": {"band_gap_in_mTASK_in_eV": 2.21, "excess_of_the_least_direct_gap_over_the_band_gap_in_mTASK_in_eV": 0}, "structure": {"origin_choice": 2, "cell": {"a": 10.774}, "sites": [["Cd", "8a", 0.125, 0.125, 0.125], ["Sc", "16d", 0.5, 0.5, 0.5], ["S", "32e", 0.2603, 0.2603, 0.2603]], "relaxed_in": "r²SCAN", "starting_structure": "a calculated one from the Materials Project"}, "notes_on_the_results": {"notes": ["Band gap in mTASK, by VASP, on the structure that r²SCAN gave: 2.21 eV, direct, at Γ.", "Band gap in r²SCAN itself, by our DFT code in the ground state: 1.36 eV, direct, at Γ."]}, "run_times": {"this_calculation": ["VASP, mTASK ground state and band-edge search (14 atoms, 3×3×3 k-mesh): 4.5 min on 16 vCPUs (AMD EPYC)."]}}